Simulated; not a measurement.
{"formula": "IrCu2Zn", "space_group": "P4/mmm", "property": "plasma frequency and Fermi velocity", "method": {"name": "r²SCAN", "program": "The DFT code and BoltzTraP2 26.3.1", "known_error": "In our tests on 28 metals, its plasma frequencies missed the measured ones by 13% in the median and were mostly too high, most of all in the magnets Fe and FeSn, at 1.7 and 2.6 times the measured."}, "notes": ["BoltzTraP2 interpolated the bands from 360 irreducible k-points. The sums over the Fermi surface are at 300 K, without spin–orbit coupling. The plasma frequency is Drude's, unscreened. All electrons are taken to have one mean free path λ, which isn't calculated. Correlations that make electrons heavier are left out."], "structure": {"cell": {"a": 3.657, "c": 3.771}, "sites": [["Ir", "1a", 0, 0, 0], ["Cu", "2e", 0, 0.5, 0.5], ["Zn", "1c", 0.5, 0.5, 0]], "relaxed_in": "r²SCAN", "starting_structure": "a calculated one from the Alexandria database"}, "values": {"plasma_frequency_eV": 5.86, "rms_fermi_velocity_1e5_m_per_s": 5.96, "resistivity_times_mean_free_path_1e-16_ohm_m2": 8.91, "lowest_plasma_frequency_eV": 5.77, "highest_plasma_frequency_eV": 6.03, "resistivity_times_mean_free_path_along_best_axis_1e-16_ohm_m2": 8.42, "resistivity_times_mean_free_path_along_worst_axis_1e-16_ohm_m2": 9.18}, "ground_state": {"method": "r²SCAN", "program": "dft", "energy_above_hull_meV_per_atom": 16, "magnetic_order": "none"}, "notes_on_the_results": {"notes": ["The plasma frequency is 5.77 eV in the ab plane and 6.03 along c, with a root mean square of 5.86. On their own k-mesh, these sums have 0.47 states per eV and atom at the Fermi level.", "The resistivity times λ is 9.18 × 10⁻¹⁶ Ω m² in the ab plane and 8.42 along c, with a harmonic mean of 8.91."]}, "run_times": {"this_property": ["r²SCAN single point with band energies, 3 runs (4 atoms, 864 k-points): from 10 s (bands at 144 k-points) to 12 s (bands at 320 k-points) on 4 vCPUs (AMD EPYC), summing to 32 s.", "BoltzTraP2, band interpolation and Boltzmann transport, 2 runs (4 atoms, 5 bands): 10 s (144 irreducible k-points) and 11 s (360 irreducible k-points) on 4 vCPUs (AMD EPYC).", "Together these used 3.5 vCPU-minutes."]}}